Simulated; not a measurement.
{"formula": "K2ZnCl4", "space_group": "Pna2_1", "property": "Pockels effect", "method": {"name": "r²SCAN perturbation theory for χ⁽²⁾, the Raman tensors and the Born charges, and r²SCAN+rVV10 finite displacements for the vibrations at Γ, in a clamped cell at 0 K and at low optical frequency", "program": "The DFT code, with our own scripts for combining those by Veithen, Gonze and Ghosez's formula", "known_error": "In our tests of χ⁽²⁾, from which the electrons' part follows, on 17 crystals with gaps over 1.5 eV in r²SCAN, a main entry was typically 15% from the one measured with infrared light and at worst 3 times it, in NaNO₂, and small entries were far rougher."}, "notes": ["The electrons' response keeps r²SCAN's own gap, which is about 5.2 eV on its k-mesh, though a mesh can miss the band edges. The electrons' part of r doesn't rest on the vibrations, and is given for its own best directions.", "The remaining notes are on the crystal's structure and ground state.", "The gap of a halide in r²SCAN+rVV10 is typically 25 to 35% too narrow, by our tests."], "structure": {"cell": {"a": 8.83, "b": 12.405, "c": 7.012}, "sites": [["K", "4a", 0.0192, 0.1787, 0], ["K", "4a", 0.1156, 0.4304, 0.4989], ["Zn", "4a", 0.2162, 0.0746, 0.4978], ["Cl", "4a", 0.0362, 0.9205, 0.9932], ["Cl", "4a", 0.1766, 0.6534, 0.7417], ["Cl", "4a", 0.1861, 0.4051, 0.9982], ["Cl", "4a", 0.1785, 0.6542, 0.2541]], "relaxed_in": "r²SCAN+rVV10", "starting_structure": "a calculated one from the Materials Project"}, "values": {"largest_r_pm_per_V": null, "largest_n3r_pm_per_V": null, "largest_n3r_over_the_permittivity_along_the_field_pm_per_V": null, "largest_electrons_part_pm_per_V": 0.02, "refractive_indices_for_light_polarised": {"along a": 1.602, "along b": 1.574, "along c": 1.592}}, "ground_state": {"method": "r²SCAN+rVV10", "program": "dft", "energy_above_hull_meV_per_atom": 8, "magnetic_order": "none"}, "notes_on_the_results": {"notes": ["No r is given. A vibration at Γ is imaginary, at 35i cm⁻¹, so in r²SCAN+rVV10 the crystal would distort, unless zero-point motion or heat holds it. The ions' response is given only at a minimum. That vibration's kinetic energy is 79% Cl and 19% K. Moving the atoms along the vibration at 35i cm⁻¹ would lower the space group to P2_1.", "The remaining notes are on the crystal's structure and ground state.", "The crystal's structure is within 0.1 Å of space group Pnma.", "The crystal lies 8 meV per atom above another structure of this formula, in space group Pna2_1."]}, "run_times": {"this_property": ["r²SCAN DFPT Raman tensors and χ⁽²⁾ with their ground state (28 atoms, 4 k-points, 24-point k-mesh for the density and further k-points of its own for the field's response): 5.0 min on 16 vCPUs (Intel Xeon).", "r²SCAN+rVV10 finite-difference Γ-point phonons with their ground state (28 atoms, 18 k-points): 4.5 min on 16 vCPUs (Intel Xeon).", "r²SCAN DFPT permittivity and Born charges with their ground state (28 atoms, 18 k-points, further k-points of its own for the field's response): 54 s on 16 vCPUs (Intel Xeon).", "Together these used 2.8 vCPU-hours."]}}